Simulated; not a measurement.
{"formula": "LiAlTe2", "space_group": "I-42d", "property": "point defect", "of": {"defect": "Al on Te's site"}, "method": {"name": "r²SCAN+rVV10 supercell at one k-point, searched from several starting structures in PBEsol, corrected for its size, and set against HSE06's band edges", "program": "VASP 6.6.1, with our DFT code for the band edges and the permittivity, and pydefect 0.10.1 for the correction"}, "notes": ["Charges from +3 to −3 were calculated, in a supercell of 48 atoms whose images lie 11.6 Å apart. There, at one mean-value k-point, away from Γ, VASP relaxed 21 defect structures with PBEsol, and then, with r²SCAN+rVV10, the best at each charge that the defect held. A relaxation stops, often at its first step in the second functional, once it is predicted to gain under 4 meV more in the first or 8 meV in the second, and that gain is counted. One that runs out of steps may have up to 50 meV left. The size correction (after Kumagai and Oba) uses a static permittivity of 7.4 to 8.0 by axis.", "The remaining notes are on the crystal's structure and ground state.", "The gap in r²SCAN+rVV10 is typically 20 to 30% too narrow, by our tests.", "With spin–orbit coupling a gap in r²SCAN+rVV10 is usually too narrow, so it needn't be nearer the real one than the gap without."], "caution": "Some of these results are doubtful; see the notes after them.", "values": {"host_band_gap_eV": 3.08, "stable_charges": [3, 1, 0, -1, -2], "further_charges_may_be_stable": true, "transition_levels": [{"charges": "+3/+1", "above_valence_band_eV": 0.43, "below_conduction_band_eV": 2.65}, {"charges": "+1/0", "above_valence_band_eV": 1.36, "below_conduction_band_eV": 1.72}, {"charges": "0/-1", "above_valence_band_eV": 2.01, "below_conduction_band_eV": 1.07}, {"charges": "-1/-2", "above_valence_band_eV": 2.89, "below_conduction_band_eV": 0.19}], "formation_energy_with_fermi_level_at_valence_band_top_eV": {"+3": 0.78, "+2": 1.5, "+1": 1.64, "0": 3.01, "-1": 5.01, "-2": 7.91, "-3": 11.66}, "formation_energy_with_fermi_level_in_mid_gap_eV": 3.01, "growth_for_these_energies": {"favours_the_defect": "most", "chemical_potentials_from_elements_at_0_K_eV": {"Al": 0.0, "Te": -1.03}, "in_equilibrium_with": ["elemental Al", "solid Li₂Te from the Materials Project"]}, "opposite_growth": {"chemical_potentials_from_elements_at_0_K_eV": {"Al": -1.54, "Te": 0.0}, "in_equilibrium_with": ["elemental Te", "solid Li₂Te from the Materials Project"], "adds_to_formation_energy_eV": 2.57}, "unpaired_electrons": {"+3": 0, "+1": 0, "0": 1, "-1": 2, "-2": 1}, "capture_of_a_carrier": {"charge_before": 1, "captures": "electron", "zero_phonon_line_eV": 1.72, "relaxation_energy_eV": 0.59, "mean_phonon_energy_meV": 21, "huang_rhys_factor": null, "classical_barrier_to_nonradiative_capture_eV": 0.53, "emission_peak_if_radiative_eV": 1.12, "emission_width_at_300_K_eV": 0.42}}, "structure": {"cell": {"a": 6.35, "c": 11.766}, "sites": [["Li", "4a", 0, 0, 0], ["Al", "4b", 0, 0, 0.5], ["Te", "8d", 0.2669, 0.25, 0.125]], "relaxed_in": "r²SCAN+rVV10", "starting_structure": "a measured one from the Crystallography Open Database"}, "ground_state": {"method": "r²SCAN+rVV10", "program": "our DFT code", "energy_above_hull_meV_per_atom": 0, "magnetic_order": "none"}, "notes_on_the_results": {"notes": ["Aligned by the mean electrostatic potential, HSE06's valence-band top lies 0.28 eV below r²SCAN+rVV10's, and its conduction-band bottom 0.15 eV above r²SCAN+rVV10's, whose gap is 2.66 eV with the supercell's settings. These values leave out spin–orbit coupling, which narrows the ground state's gap by 0.22 eV. Unless it is said below, a deep level stays put while those edges move, so its depth changes by that edge's shift.", "The level (+3/+1) takes more than one electron at once (negative U), and there the charge +2 lies 0.29 eV higher.", "At a charge of −2, with one unpaired electron and 56% of the atoms' spin on one Al and one Li, it has 2 Al at 2.50 Å and 2 Li at 2.61 to 2.74 Å, where Te had 2 Al at 2.62 Å and 2 Li at 2.75 Å, and lies 0.5 Å off the site. At a charge of −1, with two unpaired electrons and 40% of the atoms' spin on one Al, it has 2 Al at 2.51 Å and 2 Li at 2.82 Å, where Te had 2 Al at 2.62 Å and 2 Li at 2.75 Å. At a charge of 0, with one unpaired electron and 40% of the atoms' spin on one Al, it has 2 Al at 2.50 to 2.57 Å, 1 Li at 2.89 Å and 1 Te at 2.99 Å, where Te had 2 Al at 2.62 Å and 2 Li at 2.75 Å (of which 1 Li is now 3.41 Å away), and lies 0.9 Å off the site. At a charge of +1, it has 2 Al at 2.55 Å, where Te had 2 Al at 2.62 Å and 2 Li at 2.75 Å (of which 2 Li are now 3.72 to 3.83 Å away), and lies 0.7 Å off the site. At a charge of +3, it has 1 Al at 2.61 Å and 3 Te at 2.76 to 2.89 Å, where Te had 2 Al at 2.62 Å and 2 Li at 2.75 Å (of which 2 Li are now 3.37 to 3.53 Å away and 1 Al is now 5.61 Å away), and lies 2.3 Å off the site, and one Li atom has moved 0.8 Å away from the defect's site.", "At a charge of +1 the defect can capture an electron from the conduction-band bottom, which frees 1.72 eV. The atoms then move, by 10.7 amu^½ Å in mass-weighted distance, and give 0.59 eV to phonons, so the emission peaks at 1.12 eV. Of that relaxation, 0.08 eV is the correction for the cell's size, mostly for the ions' polarisation beyond it. The motion and its forces are only those within the cell. By the forces that set off that motion, the phonons' mean energy is 21 meV, and so the Huang–Rhys factor is 28. That makes the band 0.26 eV wide at half its height in the cold, and 0.42 eV at 300 K. The two states' parabolas cross 0.53 eV up, which is the classical barrier to capture without light. Any error in HSE06's gap passes into these energies. Stiff modes rule the phonons' mean energy, and far softer ones the atoms' motion, so that Huang–Rhys factor can't be trusted. In our tests in GaN, this method's emission peaks were 0.15 to 0.9 eV too low.", "That near the conduction-band bottom, and at so high a charge, (−1/−2) may not lie in the gap at all, given the error of the correction for the cell's size.", "The size correction reaches 2.2 eV, so the energy at a charge of −3 is less sure. No charge more positive than +3 was calculated, though it may reach one, so a level may be missing, and the formation energy too high. Each charge's spin was chosen at a k-point that splits degenerate levels, and in PBEsol unless another came close there, so a higher one may be the true one. At a charge of +3 it has moved so far that it is really an interstitial beside a vacancy. Only the nearest neighbours are listed, so longer bonds may be left out. HSE06 often makes so wide a gap too narrow, by a few tenths of an eV or, in the widest, by over 2 eV, so levels may lie further from one edge or both than is given, and one just inside the true gap may be missed. The edges' error also passes into the formation energies of charged states, and of those with a shallow or localised carrier."], "on_the_method": {"known_error": "This sort of defect wasn't checked systematically, but donors' levels deeper than 0.1 eV were 0.4 eV from measured ones on average, and anion vacancies' 0.6 eV; formation energies were 0.5 eV off for Schottky and Frenkel pairs, nearly all in halides, and a like calculation of neutral oxygen vacancies was 0.8 eV off."}}, "run_times": {"this_property": ["Our DFT code, r²SCAN single point, 2 runs (8 atoms): 8 s (36 k-points) and 10 s (200 k-points) on 4 vCPUs (AMD EPYC).", "Our DFT code, r²SCAN single point with band energies, 2 runs (8 atoms, 36 k-points): 7 s (bands at 10 k-points) and 14 s (bands at 49 k-points) on 4 vCPUs (AMD EPYC).", "Our DFT code, HSE06 single point with band energies (8 atoms, 75 k-points, bands at 4 k-points): 49 s on 16 vCPUs (AMD EPYC).", "Our DFT code, r²SCAN single point with band energies (8 atoms, 75 k-points, bands at 4 k-points): 7 s on 4 vCPUs (AMD EPYC).", "Our DFT code, r²SCAN DFPT Γ-point phonons, permittivity and Born charges with their ground state (8 atoms, 75 k-points, further k-points of its own for the field's response): 36 s on 16 vCPUs (AMD EPYC).", "pydefect, finite-size charge corrections, 26 runs: 2 to 3 s each on 4 vCPUs (AMD EPYC), summing to 64 s.", "Its runs, timed or not, include those on the perfect crystal, and any on an element, but not those behind its hull of competing phases."]}}